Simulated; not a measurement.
{"formula": "Li2ScAlS4", "space_group": "Imma", "property": "refractive index and optical absorption", "method": {"name": "r²SCAN by independent particles, moved to HSE06's gap, without excitons, local fields, phonons or spin–orbit coupling", "program": "dft", "known_error": "In our tests on 54 crystals with direct gaps over 1.2 eV, it missed the refractive index measured below the gap by 3% on average, while Abbe numbers were about a quarter too high, and absorption near the edge was often only half the measured."}, "notes": ["The onsets share the error of HSE06's gap. In our tests on 150 semiconductors to which it gave 1 to 4 eV, HSE06 missed the measured gap by 0.3 eV on average, and was up to about 1 eV too narrow in ionic ones.", "The remaining notes are on the crystal's structure and ground state.", "The gap in r²SCAN is typically 20 to 30% too narrow, by our tests."], "values": {"refractive_index_at_long_wavelengths": 2.42, "electronic_permittivity": 5.87, "refractive_index_at_589_nm": 2.56, "refractive_index_at_589_nm_by_polarisation": {"along a": 2.54, "along b": 2.6, "along c": 2.53}, "birefringence_at_long_wavelengths": 0.042, "birefringence_at_589_nm": 0.067, "abbe_number": 12, "onset_of_direct_absorption_at_1_per_μm_eV": 2.87, "onset_above_band_gap_eV": 0.12, "onset_of_direct_absorption_at_10_per_μm_eV": 3.56, "direct_absorption_at_589_nm_per_μm": 0, "efficiency_of_an_ideal_solar_cell_0.5_μm_thick_by_direct_absorption_percent": 6.1}, "structure": {"cell": {"a": 7.146, "b": 7.343, "c": 10.272}, "sites": [["Li", "4a", 0, 0, 0], ["Li", "4c", 0.25, 0.25, 0.25], ["Sc", "4b", 0, 0, 0.5], ["Al", "4d", 0.25, 0.25, 0.75], ["S", "8h", 0, 0.0223, 0.75], ["S", "8i", 0.2489, 0.25, 0.5088]], "relaxed_in": "r²SCAN", "starting_structure": "a calculated one from the Alexandria database"}, "ground_state": {"method": "r²SCAN", "program": "dft", "energy_above_hull_meV_per_atom": 65, "magnetic_order": "none"}, "notes_on_the_results": {"notes": ["Every transition is moved up by 0.60 eV, which makes the least direct gap 2.75 eV, as in HSE06. That is also its band gap.", "The transition across r²SCAN's least direct gap, at Γ, is weak: its Kane energy 2|p|²/m is 0.17 eV, as a mean over polarisations (0.52 along a, 0.00 along b and 0.00 along c). The first transition at that point whose mean Kane energy is 1 eV or more lies 0.19 eV higher.", "Some polarisation reaches 1 per μm at 2.82 eV, and at 2.95 eV all of them do, a spread of 0.14 eV. By axis, it is first reached at 2.82 eV along a, 2.95 eV along b and 2.87 eV along c.", "Up to 10 eV, the mean ε₂, smoothed by 0.1 eV, has a peak of 9.7 at 7.2 eV.", "Sunlight (AM1.5G) offers 3.6 mA/cm² above the band gap of 2.75 eV, of which a film 500 nm thick on a mirror, with no reflection at its front, absorbs 2.7. With only the radiative loss of a perfect absorber with that gap, a film's efficiency would be 6.1%."]}, "run_times": {"this_property": ["HSE06 single point with band energies (16 atoms, 45 k-points, bands at 4 k-points): 17 s on 16 vCPUs (Intel Xeon).", "r²SCAN single point with independent-particle optics (16 atoms, 72 k-points, 36-point k-mesh for the optics, 109 bands, k·p interpolation between the k-points): 56 s on 4 vCPUs (Intel Xeon).", "r²SCAN single point with independent-particle optics (16 atoms, 72 k-points, 1 k-point for the optics, 35 empty bands): 15 s on 4 vCPUs (Intel Xeon).", "Together these used 9.3 vCPU-minutes."]}}